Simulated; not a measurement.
{"formula": "Sc3P2", "space_group": "Pnma", "property": "surface energy and work function", "of": {"face": "(1 0 1)", "termination": "P (out of Sc2P), with 2 Sc (out of Sc2P) at 0.89 Å and ScP at 1.80 Å beneath it as cut"}, "method": {"name": "r²SCAN on a slab", "program": "dft", "known_error": "In our r²SCAN tests, work functions were 0.2 eV too low on average and up to 0.7 (37 faces of 16 crystals), and five elements' mean surface energies within 21% of measurement; compounds' are untested."}, "notes": ["The surface stress is rough: in our test on one face of a metal, it went from 0.8 to 1.9 N/m with the mesh and the thickness.", "The cut isn't flat, but goes round some atoms.", "The cut breaks 19.9 Sc–P (2.69 to 2.87 Å) and 19.9 Sc–Sc (3.04 to 3.56 Å) bonds per nm², for the two new faces together.", "The slab is bare and stoichiometric. A learned potential (PET-OMat) chose its cut and starting positions, from which r²SCAN relaxed it. A reconstruction may have been missed, and no other thickness was tried."], "structure": {"cell": {"a": 6.948, "b": 3.773, "c": 14.422}, "sites": [["Sc", "4c", 0.0082, 0.25, 0.1033], ["Sc", "4c", 0.1625, 0.25, 0.723], ["Sc", "4c", 0.3645, 0.25, 0.9316], ["P", "4c", 0.1273, 0.25, 0.2941], ["P", "4c", 0.2557, 0.25, 0.5421]], "relaxed_in": "r²SCAN", "starting_structure": "a calculated one from the Materials Project", "slab": {"atoms": 40, "thickness_A": 12.5, "surface_cell": {"a": 3.77, "b": 16.01, "gamma": 90.0}}}, "values": {"surface_energy_J_per_m2": 1.25, "work_function_eV": 3.5, "tensile_surface_stress_averaged_over_directions_N_per_m": 0.9, "outer_atoms_move_out_from_slab_middle_A": {"P": -0.28}}, "ground_state": {"method": "r²SCAN", "program": "dft", "energy_above_hull_meV_per_atom": 0, "magnetic_order": "none"}, "run_times": {"this_property": ["The learned potential PET-OMat, first guess at the structure, which DFT may not use (20 atoms): 9 s on 4 vCPUs (Intel Xeon).", "The learned potential PET-OMat, screening and relaxations of candidate slabs, 3 runs (at most 112 atoms): from 71 s (1 face) to 3.6 min (14 faces) on 16 vCPUs (AMD EPYC), summing to 6.3 min.", "r²SCAN relaxation in a fixed cell, 3 runs (cell with vacuum): from 31 s (20 atoms, 60 k-points, 4 steps) to 62 s (40 atoms, 30 k-points, 6 steps) on 16 vCPUs (AMD EPYC), summing to 2.2 min.", "r²SCAN single point, 6 runs: from 32 s (20 atoms, 600 k-points) to 63 s (40 atoms, 60 k-points, cell with vacuum) on 16 vCPUs (AMD EPYC), summing to 4.4 min.", "Together these used 3.5 vCPU-hours.", "These runs were for 3 cuts of its faces together."]}}